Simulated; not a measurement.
{"formula": "Au4In3Ge", "space_group": "Pmm2", "property": "relaxed structure and formation energy", "method": {"name": "r²SCAN", "program": "dft", "known_error": "On alloys and other crystals with few anions or none in our tests, it missed measured formation enthalpies by 0.05 eV per atom and volumes by 1.5% on average. Its competing phases and elements may have used any of our builds. Put on one zero, their energies agreed within 0.13 meV per atom in nine of ten, but about one magnetic run in fifty ended in another state."}, "notes": ["A learned potential took the relaxation's first steps, and DFT finished it. No distortion of lower symmetry was looked for, except any that an order of spins or orbitals brings, so the crystal may be unstable against one.", "The values with spin–orbit coupling rest on a further run, with no atom moved. All the others leave it out.", "The hull is built from a list of measured and predicted phases of these elements, in the same method. Most of those were relaxed by a learned potential and then loosely by DFT, which in a few left the potential's cell as it was.", "In our tests the cohesive energies of 22 transition metals missed by 0.4 eV per atom on average, and a compound carries its elements' errors in proportion.", "The states at the Fermi level are averaged over about 0.1 eV.", "A label such as Au1 counts that element's sites, in the structure's order.", "The formation energy is relative to fcc Au, tetragonal In and diamond Ge.", "Our list of phases has no other structure of this formula, so none was compared."], "structure": {"cell": {"a": 3.675, "b": 4.216, "c": 10.58}, "sites": [["Au", "1a", 0, 0, 0], ["Au", "1b", 0, 0.5, 0.1846], ["Au", "1c", 0.5, 0, 0.5088], ["Au", "1d", 0.5, 0.5, 0.6975], ["In", "1a", 0, 0, 0.7423], ["In", "1b", 0, 0.5, 0.4496], ["In", "1c", 0.5, 0, 0.2419], ["Ge", "1d", 0.5, 0.5, 0.9504]], "relaxed_in": "r²SCAN", "before_relaxation": {"source": "a guess, made by putting other elements into another crystal's structure, and relaxing or resizing it with learned potentials", "space_group": "Pmm2", "cell": {"a": 3.679, "b": 4.213, "c": 10.566}, "sites": [["Au", "1a", 0, 0, 0], ["Au", "1b", 0, 0.5, 0.1844], ["Au", "1c", 0.5, 0, 0.5046], ["Au", "1d", 0.5, 0.5, 0.6931], ["In", "1a", 0, 0, 0.7423], ["In", "1b", 0, 0.5, 0.4481], ["In", "1c", 0.5, 0, 0.2387], ["Ge", "1d", 0.5, 0.5, 0.9461]]}}, "values": {"formation_energy_eV_per_atom": -0.153, "energy_above_hull_meV_per_atom": 57, "cohesive_energy_eV_per_atom": 3.25, "band_gap_eV": 0.0, "states_at_fermi_level_per_eV_per_atom": 0.29, "unenhanced_sommerfeld_coefficient_mJ_per_K2_per_mol_of_atoms": 0.68, "density_g_per_cm3": 12.21, "volume_Å3_per_atom": 20.49, "magnetic_order": "none", "formation_energy_with_spin_orbit_eV_per_atom": -0.158, "band_gap_with_spin_orbit_eV": 0.0, "states_at_fermi_level_with_spin_orbit_per_eV_per_atom": 0.29, "dimensions_of_bonding": 3, "is_polar": true, "nearest_neighbours_Å": {"Au–Ge": 2.68, "Au–In": 2.73}, "neighbours": {"Au1": "3 In (1 at 2.73 and 2 at 3.15 Å), 4 Ge at 2.85 Å and 2 Au at 2.87 Å", "Au2": "5 In (1 at 2.80 and 4 at 2.86 Å), 2 Au at 2.87 Å and 2 Ge at 3.08 Å", "Au3": "7 In (1 at 2.82, 4 at 2.87 and 2 at 3.08 Å) and 2 Au at 2.90 Å", "Au4": "1 Ge at 2.68 Å, 6 In (4 at 2.84 and 2 at 3.20 Å) and 2 Au at 2.90 Å", "In1": "7 Au (1 at 2.73, 4 at 2.84 and 2 at 3.08 Å)", "In2 and In3": "7 Au at 2.80 to 3.20 Å and 4 In at 3.56 Å", "Ge": "7 Au (1 at 2.68, 4 at 2.85 and 2 at 3.08 Å)"}, "shortest_distances_of_other_pairs_Å": {"In–Ge": 3.56, "Ge–Ge": 3.67}, "lowest_mixture_of_other_formulas": [{"formula": "AuIn", "space_group": "Cmcm", "share_of_atoms": 0.643, "formation_energy_eV_per_atom": -0.28, "structure_is_from": "our own calculations"}, {"formula": "Au10In3", "space_group": "P6_3/m", "share_of_atoms": 0.232, "formation_energy_eV_per_atom": -0.131, "structure_is_from": "the Materials Project"}, {"formula": "Ge", "share_of_atoms": 0.125}], "energy_above_that_mixture_meV_per_atom": 57}, "notes_on_the_results": {"notes": ["The relaxed crystal is itself among the listed phases, one built by analogy with a form of Au₄In₃Sn.", "No lower state came from starting with parallel spins."]}, "run_times": {"relaxation_and_ground_state": ["The learned potential PET-MAD, first guess at the structure, which DFT may not use (8 atoms): 13 s on 4 vCPUs (AMD EPYC).", "r²SCAN single point, 5 runs (8 atoms): from 10 s (210 k-points, light settings) to 25 s (210 k-points, spin-polarised, light settings) on 4 vCPUs (AMD EPYC), summing to 86 s.", "r²SCAN relaxation, 2 runs (8 atoms): 16 s (240 k-points, 7 steps) and 22 s (540 k-points, 6 steps) on 16 vCPUs (AMD EPYC).", "r²SCAN single point with band energies (8 atoms, 270 k-points, bands at 261 k-points): 14 s on 16 vCPUs (AMD EPYC).", "r²SCAN single point with density of states (8 atoms, 120 k-points, 960-point k-mesh for the density of states): 36 s on 4 vCPUs (AMD EPYC).", "r²SCAN+SOC single point with density of states (8 atoms, 120 k-points, 960-point k-mesh for the density of states): 36 s on 16 vCPUs (AMD EPYC).", "Together these used 32 vCPU-minutes."]}}